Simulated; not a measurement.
{"formula": "Sr3CaCu2O6", "space_group": "Cm", "property": "effective masses", "method": {"name": "r²SCAN without spin–orbit coupling or phonons, as the bare bands' conductivity masses, averaged over each edge's carriers at 300 K", "program": "The DFT code and BoltzTraP2 26.3.1", "known_error": "We have no test on magnets, whose masses depend strongly on the functional."}, "notes": ["A carrier's mass is the harmonic mean over directions.", "The distance to the next band is the least at one k-point, among the states within 0.1 eV of the edge.", "The masses are averaged over magnetic domains.", "The moments are held in their order, which a real crystal may have lost at 300 K. Another order, even of nearly the same energy, can halve or double a heavy mass.", "Values are capped at 50 mₑ. A heavier mass is only rough, and the interpolation's noise can make it far too light.", "The remaining notes are on the crystal's structure and ground state.", "r²SCAN can choose the wrong magnetic order, or give one to a crystal that really has none."], "caution": "Some of these results are doubtful; see the notes after them.", "structure": {"cell": {"a": 12.984, "b": 3.881, "c": 6.897, "beta": 105.38}, "sites": [["Sr", "2a", 0, 0, 0], ["Sr", "2a", 0.002, 0, 0.4969], ["Sr", "2a", 0.2964, 0, 0.6463], ["Ca", "2a", 0.2959, 0, 0.1459], ["Cu", "2a", 0.649, 0, 0.3141], ["Cu", "2a", 0.6499, 0, 0.8316], ["O", "2a", 0.1521, 0, 0.3156], ["O", "2a", 0.1526, 0, 0.8334], ["O", "2a", 0.4906, 0, 0.2435], ["O", "2a", 0.4941, 0, 0.7446], ["O", "2a", 0.8041, 0, 0.3887], ["O", "2a", 0.804, 0, 0.9119]], "relaxed_in": "r²SCAN", "starting_structure": "a calculated one from the Materials Project"}, "values": {"electron_mass_mₑ": 2.0, "electron_masses_by_direction_mₑ": {"along b": 0.78, "at 2° from a": 5.5, "at 2° from the normal to the ab plane": "over 50"}, "electron_density_of_states_mass_mₑ": 5.3, "effective_density_of_conduction_states_at_300_K_per_cm3": 3e+20, "distance_to_the_next_conduction_band_of_its_spin_eV": 0.11, "hole_mass_mₑ": 0.82, "hole_masses_by_direction_mₑ": {"along b": 0.28, "at 3° from a": 24, "at 3° from the normal to the ab plane": "over 50"}, "hole_density_of_states_mass_mₑ": 4.6, "effective_density_of_valence_states_at_300_K_per_cm3": 2.5e+20, "distance_to_the_next_valence_band_of_its_spin_eV": 0.12}, "ground_state": {"method": "r²SCAN", "program": "dft", "energy_above_hull_meV_per_atom": 11, "magnetic_order": "antiferromagnetic"}, "notes_on_the_results": {"notes": ["Electrons: 0.78 mₑ along b, 5.52 at 2° from a and 170 at 2° from the normal to the ab plane, with a harmonic mean of 2.05. Their density-of-states mass, with all bands and valleys, is 5.29 mₑ. At the edge's own wavevector, the next band of its spin lies 0.17 eV higher. Among the states within 0.1 eV of the edge, that vertical distance falls to about 0.11 eV.", "Holes: 0.28 mₑ along b, 24.2 at 3° from a and 340 at 3° from the normal to the ab plane, with a harmonic mean of 0.82. Their density-of-states mass, with all bands and valleys, is 4.61 mₑ. At the edge's own wavevector, the next band of its spin lies 0.13 eV lower. Among the states within 0.1 eV of the edge, that vertical distance falls to about 0.12 eV.", "The gap of these bands, 1.05 eV, is well under HSE06's, 3.12, but HSE06 can overstate the gaps of such compounds, so either may be the nearer.", "The magnetic cell is twice as large as the crystal's primitive cell. That folds the bands, so the next band can be the same one, brought from another wavevector.", "The remaining notes are on the crystal's structure and ground state.", "Without a U, the gap in r²SCAN of a compound with moments on an open d shell can be several times too narrow."]}, "run_times": {"this_property": ["r²SCAN single point with band energies, 6 runs (24 atoms, 120 k-points, spin-polarised): from 64 s (bands at 1 k-point) to 3.3 min (bands at 320 k-points) on 16 vCPUs (AMD EPYC), summing to 12 min.", "BoltzTraP2, band interpolation and Boltzmann transport (24 atoms, 8 bands, 617 irreducible k-points): 9 s on 4 vCPUs (AMD EPYC).", "Together these used 3.3 vCPU-hours."]}}